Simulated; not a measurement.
{"formula": "Ag2S3", "space_group": "Fdd2", "property": "spin–orbit splittings at the band edges", "method": {"name": "r²SCAN with spin–orbit coupling", "program": "dft", "known_error": "In our tests on 11 semiconductors with no atom heavier than tellurium, r²SCAN's split-off energies were typically 5% under the measured ones (in Carrier and Wei, arXiv:cond-mat/0403409), while its gaps are usually too narrow, and its spin splittings have had only one test against measurement (Sakano et al., arXiv:1205.3005)."}, "notes": ["The bands, and so the gap, were made self-consistent with spin–orbit coupling, with no atom moved.", "Coordinates of k are in the reciprocal axes of the conventional cell.", "The remaining notes are on the crystal's structure and ground state.", "r²SCAN+rVV10 puts Cu's and Ag's filled d levels too high, so such a compound's gap is typically 0.6 to 1.1 eV too narrow, and can close."], "values": {"r²SCAN_gap_without_the_coupling_eV": 1.0, "r²SCAN_gap_with_the_coupling_eV": 1.0, "valence_top_at": "Γ", "conduction_bottom_at": "near k = (0, 0, 0.17)", "valence_spin_splitting_meV": 0, "valence_spin_splitting_coefficient_α_eV_Å": "under 0.05", "conduction_spin_splitting_meV": 0}, "structure": {"cell": {"a": 12.162, "b": 16.744, "c": 4.385}, "sites": [["Ag", "16b", 0.049, 0.2071, 0], ["S", "8a", 0, 0, 0.3305], ["S", "16b", 0.1077, 0.0624, 0.0461]], "relaxed_in": "r²SCAN+rVV10", "starting_structure": "a calculated one from the Alexandria database"}, "ground_state": {"method": "r²SCAN+rVV10", "program": "dft", "energy_above_hull_meV_per_atom": 113, "magnetic_order": "none"}, "notes_on_the_results": {"notes": ["Without the coupling, neither edge is a threefold level that lies clear of the other bands, so no split-off energy is given.", "Spins at the valence edge: the band's two branches lie within 1 meV of each other. Near Γ they have no splitting that is linear in k, or one with a coefficient under 0.05 eV Å.", "Spins at the conduction edge: the band's two branches lie within 1 meV of each other. The edge is a valley away from the k-points at which time reversal makes them meet, so it has no linear coefficient. Of such points the band comes nearest to the edge at Γ, 42 meV higher, near which its branches part by 2αk, with α of 0.06 eV Å along [1 0 0] and next to nothing across it."]}, "run_times": {"this_property": ["r²SCAN single point, 2 runs (10 atoms): 8 s (48 k-points) and 15 s (180 k-points) on 4 vCPUs (AMD EPYC).", "r²SCAN single point with band energies, 4 runs (10 atoms, 48 k-points): from 8 s (bands at 17 k-points) to 19 s (bands at 60 k-points) on 4 vCPUs (AMD EPYC), summing to 46 s.", "r²SCAN+SOC single point with band energies (10 atoms, 48 k-points, with a search for the band edges over many further k-points): 28 s on 16 vCPUs (AMD EPYC).", "Together these used 12 vCPU-minutes."]}}